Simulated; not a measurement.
{"step": "Co(CO)2* → Co(CO)* + CO*", "face": "CoAl(110)", "about": "Part of a network of reactions for the thermal atomic layer deposition of CoAl on itself. The slab was cut from the crystal at rev-vdW-DF2's lattice (a = 2.839 Å), and is 6.2 Å thick, with its lowest 50% of atoms held and Al and Co outermost. It's the face that NiAl and RhAl have lowest in rev-vdW-DF2, and its surface energy is 5% above that of CoAl's own lowest, (210), at the middle of the film's range of chemical potentials. In rev-vdW-DF2's tests of this slab with Cl, CO and an adatom, a finer k-mesh than the energies' moved an energy of adsorption by up to 0.02 eV (0.8%), a wider cell (where the site was the same) by 0.006 eV (0.3%), and more held layers by 0.04 eV (1.9%), where the percentages are of those energies' mean size. The clean slab has no moment in rev-vdW-DF2, but r²SCAN+rVV10 has a magnetic state that is 41 meV an atom lower, which isn't used.", "method": "Plane-wave PAW DFT in our DFT code. rev-vdW-DF2 made the structures and vibrations, from starts that learned potentials proposed, and r²SCAN+rVV10, optB88-vdW and RPBE are single points on those structures. optB88-vdW is close kin to rev-vdW-DF2, so their agreement shows little, and RPBE has no dispersion, so it binds large fragments too weakly. A star marks what is adsorbed. Each fragment is alone in its cell on a clean face, where a film that grows is crowded and rough. Energies are electronic, with no zero-point energy unless they say so. The slab is Al32Co32, with its lowest 32 atoms held, in a cell of 0.91 nm² by 22.5 Å, with a dipole correction. Its k-mesh is 2×2 shifted for structures and 3×3 shifted for energies, which are extrapolated from a Gaussian smearing of 0.2 eV. Each energy had a search for lower electronic states. rev-vdW-DF2's also tested for a magnet, and the other methods have spin only where it found one. Wavenumbers are with the slab held still, so by the reduced mass the stretch of a bond to one of its atoms is too low, by up to about half where that atom is much the lighter. Reactants and products are each at their lowest found, and apart, from runs that aren't among those timed here. Atoms count as bonded within 1.22 times the sum of their covalent radii plus 0.1 Å, and hollows of different stacking aren't told apart.", "search": "The learned potential PET-MAD began 18 scans and 40 guesses with the bonds half made, and refined the lowest, which it also tried at 24 other places. Another learned potential climbed from 32 copies of the lowest tops. DFT tried 4 of the lowest paths, and a lower one may exist. Moves between sites and conformers are taken to be faster than the step. One calculator jumped between all these structures, which is the likely cause of any warning on its trajectory's energy.", "known_errors": ["Against 15 barriers of small molecules on Ru, Rh, Ir and NiAl, derived from measurements (three are those of functionals that match molecular beams, one of them RPBE), the mean absolute error was 0.41 eV (46% of the mean size) in rev-vdW-DF2, 0.50 (55%) in r²SCAN+rVV10, 0.35 (39%) in optB88-vdW and 0.16 (18%) in RPBE. On average rev-vdW-DF2 put the 7 from the gas 0.56 eV (77%) too low, the 5 splittings on the surface 0.29 eV (31%) too low and the 3 recombinations 0.28 eV (22%) too high. In rev-vdW-DF2, 29 differences between them of over 0.2 eV (0.87 on average) were 58% off, and 86% had the right sign. So rev-vdW-DF2 missed our pass mark (0.2 eV and 25%, with differences under 50% off and 85% right in sign). RPBE met it. Trends between faces are barely tested. No measured case had a halogen, a precursor or a large ligand, or was on Mo or a silicide.", "In all 26 whole reactions that were checked against tabulated enthalpies (of metal halides, carbonyls and RuO₄), all four methods put the way from the gaseous precursor to the film too far uphill, by a mean 1.6 to 1.9 eV a molecule (47% to 57% of the mean size). Their spread doesn't show this error, and how it's shared among the steps is unknown.", "A random 162 steps were searched again on PET-MAD alone, about three times as hard and from another seed. In rev-vdW-DF2 its top was over 0.1 eV lower (about 14% of a typical barrier) in 24, and that much higher in 11. Only 10 of the lower ones were converged saddles that lead to the products, and those were at most 0.5 eV lower.", "As a test of the program alone, VASP made r²SCAN+rVV10 single points on the same structures for 1099 steps of smaller fragments without spin. Its barriers differed from our DFT code's by a mean 0.004 eV (0.6% of their mean size), and by at most 0.03."], "outcome": "The top is a saddle that was converged on DFT's forces, with a negative curvature along its mode. DFT relaxations from its two sides gave the structures before and after it. Those could stop at 0.05 eV/Å, so either may be a shelf and no true minimum.", "top_above_the_reactants_eV": {"rev-vdW-DF2": 0.57, "r²SCAN+rVV10": 0.49, "optB88-vdW": 0.56, "RPBE": 0.57, "range": "0.08 eV, 15% of their mean size (0.08 eV without RPBE)"}, "reaction_energy_eV": {"rev-vdW-DF2": 0.15, "optB88-vdW": 0.09, "RPBE": -0.08, "signs": "differ, but only by RPBE's"}, "rates": {"about": "By transition-state theory, at kT/h over the highest in free energy of the top and the two sides, with no tunnelling, diffusion or count of equivalent paths. Where two fragments meet, a constant is per site, and is to be multiplied by both coverages. The adsorbate's atoms vibrate harmonically on a rigid slab, with imaginary modes and those under 50 cm⁻¹ raised to that, which understates the entropy of what is loosely bound.", "°C": [200, 300, 400], "forward": {"rev-vdW-DF2_zero_point_change_to_the_top_eV": -0.04, "rev-vdW-DF2_prefactor_over_the_top_at_300_°C_per_s": "6.4e+12", "log10_rate_constant_per_s": {"rev-vdW-DF2": [7.1, 8.1, 8.9], "r²SCAN+rVV10": [7.9, 8.8, 9.4], "optB88-vdW": [7.2, 8.2, 8.9], "RPBE": [7.0, 8.1, 8.8], "range": [0.9, 0.7, 0.6], "range_without_RPBE": [0.8, 0.7, 0.5]}}, "backward": {"rev-vdW-DF2_zero_point_change_to_the_top_eV": -0.04, "rev-vdW-DF2_prefactor_over_the_top_at_300_°C_per_s": "4.7e+11", "log10_rate_constant_per_s": {"rev-vdW-DF2": [7.6, 8.3, 8.8], "r²SCAN+rVV10": [8.8, 9.3, 9.7], "optB88-vdW": [7.1, 7.9, 8.5], "RPBE": [5.1, 6.3, 7.1], "range": [3.7, 3.0, 2.6], "range_without_RPBE": [1.7, 1.4, 1.2]}}}, "in_rev-vdW-DF2": {"apart": {"Co(CO)2*": "Co to 2 Al and 2 Co; C to 1 Co; C to 2 Al and 2 Co", "Co(CO)*": "Co to 2 Al and 2 Co; C to 1 Co", "CO*": "C to 1 Co"}, "along_the_path": {"before": {"eV_against_the_top_on_the_structures_mesh": -0.33, "parting_Co1–C2_Å": 2.03, "bonded": "Co to 2 Al and 2 Co; C to 1 Al and 2 Co (×2)"}, "top": {"eV_against_the_top_on_the_structures_mesh": 0.0, "parting_Co1–C2_Å": 2.86, "bonded": "Co to 2 Al and 2 Co; C to 1 Co; C to 1 Al and 2 Co"}, "after": {"eV_against_the_top_on_the_structures_mesh": -0.14, "parting_Co1–C2_Å": 3.74, "bonded": "Co to 2 Al and 2 Co; C to 1 Co; C to 1 Al and 2 Co"}}, "at_the_top": {"bonds_to_the_slab_Å": {"Co1–Al(s)": [2.29, 2.35], "Co1–Co(s)": [2.54, 2.67], "C2–Co(s)": [1.74], "C4–Co(s)": [1.85, 1.99], "C4–Al(s)": [2.31]}, "own_bonds_Å": {"C2–O3": 1.18, "Co1–C4": 2.11, "Co1–O5": 2.0, "C4–O5": 1.25}, "bader_charge_e": -1.57, "bader_charges_e": {"Co1": -0.23, "C2": 0.64, "O3": -1.14, "C4": 0.22, "O5": -1.07}, "work_function_eV": {"clean": 5.0, "with_it": 5.23}, "d_band_centre_of_the_bonded_atoms_when_clean_eV": -0.72, "moment_of_the_cell_μB": 0.74, "largest_move_of_a_slab_atom_Å": 0.26, "wavenumbers_cm-1": "91i 72 86 127 166 181 247 313 322 332 378 407 452 1454 1798", "structure_Å": "Co1 0.00 0.00 1.58; C2 -0.27 2.85 1.52; O3 -0.34 2.38 2.61; C4 0.47 -2.03 1.27; O5 0.44 -1.73 2.48; Al(s) 0.92 1.29 -0.15; Al(s) -1.02 -1.03 -0.19; Co(s) -1.60 1.30 -0.12; Co(s) 1.56 -1.09 -0.10; Co(s) -0.08 3.55 -0.05; Co(s) 0.08 -3.23 -0.09"}}, "doubts": ["Some of these results are doubtful; see the notes after them."], "notes_on_the_results": {"doubts": ["Co(CO)2* has a ligand that touches its Co only by another atom than the usual C, which is 2.47 Å away.", "Co(CO)2* has a moment, but r²SCAN+rVV10 would make the whole slab a magnet. So that method ran without spin, and its energy includes rev-vdW-DF2's change with spin, of -0.15 eV.", "Co(CO)* has a moment, but r²SCAN+rVV10 would make the whole slab a magnet. So that method ran without spin, and its energy includes rev-vdW-DF2's change with spin, of -0.35 eV.", "The top has a moment, but r²SCAN+rVV10 would make the whole slab a magnet. So that method ran without spin, and its energy includes rev-vdW-DF2's change with spin, of -0.11 eV.", "The top has a moment in RPBE that differs from rev-vdW-DF2's by over 2 μB, so that energy may include the slab's own magnetism."]}, "run_times": ["a search for a fragment's poses with the learned potential PET-MAD (69 atoms): 762 s on 16 vCPUs (AMD EPYC).", "a search for a step's saddles with the learned potential PET-MAD (69 atoms): 934 s on 16 vCPUs (AMD EPYC).", "rev-vdW-DF2 search for a saddle and its ends in our DFT code, with the learned potential PET-MAD choosing the steps, 2 runs (69 atoms): 1,255 to 1,565 s each on 16 vCPUs (AMD EPYC).", "rev-vdW-DF2 relaxation of a slab in our DFT code (64 atoms): 17 s on 16 vCPUs (AMD EPYC).", "rev-vdW-DF2 single point on a slab in our DFT code, with a search for lower electronic states, 4 runs (64 to 69 atoms): 11 to 379 s each on 16 vCPUs (AMD EPYC).", "r²SCAN+rVV10 single point on a slab in our DFT code, with a search for lower electronic states, 2 runs (64 to 69 atoms): 62 to 95 s each on 16 vCPUs (AMD EPYC).", "optB88-vdW single point on a slab in our DFT code, with a search for lower electronic states, 2 runs (64 to 69 atoms): 23 to 1,059 s each on 16 vCPUs (AMD EPYC).", "RPBE single point on a slab in our DFT code, with a search for lower electronic states, 2 runs (64 to 69 atoms): 15 to 855 s each on 16 vCPUs (AMD EPYC).", "searches for saddles and their ends with a learned potential, and not DFT (69 atoms): 18 s on one shared H100.", "rev-vdW-DF2 force constants of an adsorbate by finite differences in our DFT code (69 atoms): 825 s on 16 vCPUs (AMD EPYC)."]}